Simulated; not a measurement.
{"material": "amorphous SiO₂/largely crystalline HfO₂ with an oxide layer of 75% Lu and 25% Pm", "family": "dipole layers between amorphous silica and largely crystalline hafnia", "design": {"dopant": "Pm", "codopant": "Lu", "share": 75}, "added_cations_1e14_per_cm2": {"Lu": 5.44, "Pm": 1.81}, "method": "Learned potentials made this structure. NEP89 quenched the two films, and PET-MAD relaxed them, and then, with every mass set to 25 u, melted the middle of the stack at 5000 K, held it at 3200 K for 4.5 ps, cooled it to 1400 K in 9 ps and then to 100 K, and relaxed it. r²SCAN in our DFT code at 500 eV (PAW, Γ point, dipole correction) then relaxed it for up to 12 steps, towards 0.12 eV/Å. Atoms tagged 0 stayed where the potentials put them, and those tagged 2 moved as one body. The undoped stacks' and crystalline oxides' values were calculated beforehand in our DFT code, with the same PAW files. A threshold shift is the vacuum step of a blank, which is the same stack with a layer of HfO₂, less this stack's. The learned potential is poor for open 4f shells, so it melted La in place of Pm, and only the DFT relaxation tells the two apart. There Pm is trivalent, with its 4f electrons held in the core, so their levels are left out of the gap.", "check_against_measurements": "This method missed its check: for six elements, differences between mean shifts were 0.32 V off, where 0.25 was allowed and predicting no change gives 0.44. That supports a large change's direction, and not its size. The other quantities are unchecked. No measured shift was compared for Lu. No measured shift was compared for Pm.", "limits": "There is no silicon channel, gate metal or fixed charge, and the layer was put at the interface by hand. The potentials have no explicit long-range electrostatics. PET-MAD's energies favour large dipoles more than r²SCAN's do, so it probably exaggerates differences between layers. The slab's free faces can set its gap. The melt's height is fixed by an assumed volume for each oxide, which the added thickness mostly repeats.", "note": "This is one small glass. Its step scatters from glass to glass by 0.6 to 1.2 V, depending on the layer, so only the mean of many is a prediction. A state's shares are as our DFT code divides it among the atoms, and another division would give other shares.", "caution": "Some of these results are doubtful; see the notes after them.", "zero_of_the_shifts": "The blank only adds HfO₂ to HfO₂, which should shift nothing, yet its vacuum step lies 0.26 ± 0.05 V from that of the stack with no layer, for an unknown cause. So the zero of these shifts is unsure by about that much, and those from the blank were mostly more negative than the measured ones.", "threshold_shift_of_all_cells_V": {"mean": -0.288, "standard_error": 0.068, "cells": 128, "mean_from_the_stack_with_no_layer": -0.024}, "r2SCAN": {"vacuum_step_hafnia_less_silica_eV": -1.881, "slab_gap_eV": 3.656, "highest_filled_state_shares": {"O": 0.92, "Si": 0.03, "Hf": 0.0, "Lu": 0.05, "Pm": 0.0}, "lowest_empty_state_shares": {"O": 0.42, "Si": 0.01, "Hf": 0.47, "Lu": 0.03, "Pm": 0.07}, "threshold_shift_V": 0.058, "largest_force_left_eV_per_angstrom": 0.09, "dopants": {"Lu": {"effective_coordination_number": 5.16, "oxygen_bond_angstrom": 2.207, "share_of_its_oxygens_on_Si": 0.83, "share_of_its_oxygens_on_Hf": 0.48}, "Pm": {"effective_coordination_number": 5.35, "oxygen_bond_angstrom": 2.379, "share_of_its_oxygens_on_Si": 0.45, "share_of_its_oxygens_on_Hf": 0.55}}, "Si_O_Si_bridges": 35, "oxygens_on_one_Si": 26, "O_O_bonds": 0}, "structure_from_the_learned_potentials": {"cell_angstrom": [10.5, 10.5, 29.0], "elements": "O O Si O O O O O O Si Si Si Si O O Si O Si O O O Si Si O O Si O O Si O O O O Si O Si Si O O Si O O O O O O O O Si O O O Si O O O O Si Si Si Si O Si Si O O O O O Si O O Hf O O Hf O Hf Hf O O O Hf Hf O O Hf O Hf O Hf O O O Hf O Hf O O O O O Hf O O O O O O O O O O O O O O O O Hf O O Hf Hf O O O Hf O O Hf Hf O O O Hf O O Hf Hf O Hf Hf Hf O Lu Pm O O Lu Lu O O O O Lu Lu O Pm O O O Lu O", "tags": "11001001010010001110111011101010100111100110100101100101011000010011101021212121212121112222221211111221222211121111211111121122221122221221212211111111111111111111", "positions_angstrom": [[3.733, 2.422, 13.354], [1.707, 8.753, 9.575], [0.344, 5.976, 6.168], [9.718, 9.804, 5.357], [2.982, 2.037, 8.449], [4.152, 6.838, 7.855], [7.251, 0.693, 5.241], [7.823, 6.517, 11.771], [0.529, 8.757, 7.475], [6.934, 10.471, 11.326], [0.458, 9.596, 8.847], [3.5, 6.407, 6.428], [4.673, 6.519, 11.737], [6.832, 5.11, 6.718], [0.654, 3.058, 7.9], [5.507, 4.121, 6.586], [6.883, 10.345, 9.724], [7.217, 7.754, 12.693], [7.879, 5.749, 9.077], [6.113, 8.684, 7.86], [1.21, 2.145, 10.479], [3.968, 3.218, 9.115], [7.208, 5.593, 10.539], [4.323, 5.068, 5.971], [4.823, 1.211, 18.213], [0.64, 5.795, 14.155], [2.987, 4.436, 9.557], [5.189, 3.599, 8.094], [7.842, 3.0, 12.034], [5.562, 2.706, 5.714], [7.4, 4.004, 10.856], [8.28, 10.356, 7.444], [5.61, 0.196, 12.138], [6.818, 10.139, 8.127], [4.544, 0.043, 5.324], [3.918, 1.825, 14.878], [1.412, 1.993, 8.837], [4.346, 8.769, 9.821], [7.654, 9.16, 11.992], [5.759, 1.071, 5.878], [3.595, 9.379, 7.475], [3.232, 7.156, 11.306], [7.093, 3.513, 13.401], [9.48, 6.137, 7.098], [10.1, 9.638, 15.683], [8.721, 3.647, 7.448], [3.735, 7.748, 5.466], [9.854, 9.705, 10.017], [0.486, 8.895, 5.841], [7.853, 1.381, 11.519], [4.246, 6.101, 15.364], [1.92, 6.02, 6.646], [4.563, 8.34, 8.279], [8.396, 4.312, 18.808], [1.916, 9.595, 5.396], [4.509, 2.559, 10.479], [0.292, 7.362, 5.272], [2.905, 8.658, 10.64], [8.724, 4.372, 17.241], [8.717, 0.44, 5.973], [3.476, 9.358, 5.847], [0.119, 4.393, 5.689], [10.071, 3.192, 6.683], [9.912, 0.471, 14.696], [9.642, 1.796, 5.971], [0.574, 0.648, 8.471], [2.697, 9.849, 11.672], [7.562, 7.785, 14.313], [6.959, 0.54, 20.12], [8.234, 5.179, 7.585], [5.576, 7.522, 12.676], [5.866, 0.78, 7.474], [6.654, 5.822, 22.233], [1.167, 6.845, 15.339], [4.906, 6.935, 21.942], [7.086, 1.602, 16.337], [6.653, 4.448, 23.705], [4.666, 2.365, 19.81], [1.407, 3.158, 23.333], [9.381, 8.558, 19.284], [3.156, 4.449, 23.703], [6.717, 6.469, 20.01], [8.406, 8.408, 23.328], [1.438, 3.173, 16.236], [1.408, 9.663, 21.746], [8.545, 1.369, 14.996], [8.359, 2.443, 19.83], [1.747, 1.633, 17.524], [3.154, 5.822, 22.23], [3.155, 9.698, 23.705], [10.156, 0.575, 22.228], [10.155, 4.451, 23.705], [3.156, 2.008, 23.759], [6.656, 7.258, 23.757], [1.038, 8.344, 19.751], [1.407, 4.412, 21.749], [1.53, 4.912, 19.426], [2.856, 3.241, 19.596], [5.598, 8.949, 18.821], [3.205, 0.765, 20.153], [6.799, 10.193, 16.735], [8.404, 4.413, 21.75], [8.406, 3.158, 23.332], [6.479, 3.067, 19.911], [10.156, 2.01, 23.757], [3.155, 7.257, 23.755], [4.906, 1.686, 21.942], [10.156, 7.261, 23.756], [4.519, 6.589, 17.849], [8.206, 1.4, 18.068], [1.066, 6.02, 12.654], [8.404, 9.662, 21.745], [0.621, 1.468, 15.189], [3.29, 0.422, 15.216], [3.204, 8.467, 19.915], [1.501, 7.027, 18.38], [8.405, 6.937, 21.941], [3.225, 5.831, 20.169], [9.953, 3.554, 16.593], [3.816, 9.936, 18.647], [10.103, 0.078, 13.182], [10.038, 0.939, 20.149], [7.584, 9.853, 18.652], [6.655, 0.572, 22.232], [9.111, 5.961, 17.19], [5.513, 2.018, 15.188], [10.155, 9.701, 23.698], [1.407, 8.408, 23.329], [4.905, 9.66, 21.748], [1.407, 1.689, 21.942], [8.532, 6.657, 19.112], [1.33, 1.643, 19.5], [4.906, 4.41, 21.747], [6.656, 2.008, 23.758], [6.656, 9.699, 23.704], [4.906, 8.406, 23.331], [1.489, 9.937, 18.631], [8.405, 1.689, 21.941], [3.155, 0.572, 22.233], [2.77, 6.588, 16.722], [1.405, 6.938, 21.94], [4.775, 7.135, 19.7], [10.154, 5.823, 22.233], [4.906, 3.157, 23.331], [3.394, 3.188, 15.651], [9.116, 3.649, 14.444], [5.699, 8.046, 16.19], [5.638, 6.046, 10.5], [3.302, 8.795, 16.917], [10.082, 0.835, 11.294], [4.999, 4.307, 14.34], [9.441, 3.04, 12.398], [4.284, 5.169, 12.57], [10.313, 6.104, 20.081], [0.985, 4.2, 14.479], [3.865, 1.068, 11.724], [1.638, 10.282, 16.382], [7.677, 7.895, 17.522], [2.181, 4.329, 11.598], [1.988, 4.777, 17.386], [7.52, 3.808, 16.261], [9.507, 5.808, 14.427], [9.221, 7.566, 15.702], [0.234, 3.319, 19.404]]}, "structure_after_r2SCAN": {"cell_angstrom": [10.5, 10.5, 29.0], "elements": "O O Si O O O O O O Si Si Si Si O O Si O Si O O O Si Si O O Si O O Si O O O O Si O Si Si O O Si O O O O O O O O Si O O O Si O O O O Si Si Si Si O Si Si O O O O O Si O O Hf O O Hf O Hf Hf O O O Hf Hf O O Hf O Hf O Hf O O O Hf O Hf O O O O O Hf O O O O O O O O O O O O O O O O Hf O O Hf Hf O O O Hf O O Hf Hf O O O Hf O O Hf Hf O Hf Hf Hf O Lu Pm O O Lu Lu O O O O Lu Lu O Pm O O O Lu O", "tags": "11001001010010001110111011101010100111100110100101100101011000010011101021212121212121112222221211111221222211121111211111121122221122221221212211111111111111111111", "positions_angstrom": [[3.798, 2.197, 13.148], [1.688, 8.748, 9.586], [0.344, 5.976, 6.168], [9.718, 9.804, 5.357], [3.011, 1.988, 8.367], [4.152, 6.838, 7.855], [7.251, 0.693, 5.241], [7.815, 6.366, 11.739], [0.529, 8.757, 7.475], [6.924, 10.353, 11.325], [0.458, 9.596, 8.847], [3.5, 6.407, 6.428], [4.66, 6.385, 11.654], [6.832, 5.11, 6.718], [0.654, 3.058, 7.9], [5.507, 4.121, 6.586], [6.854, 10.294, 9.723], [7.19, 7.593, 12.641], [7.913, 5.74, 9.07], [6.113, 8.684, 7.86], [1.34, 2.085, 10.452], [3.952, 3.2, 9.056], [7.198, 5.491, 10.483], [4.323, 5.068, 5.971], [5.056, 0.88, 17.956], [0.753, 5.525, 13.976], [2.93, 4.393, 9.438], [5.189, 3.599, 8.094], [7.865, 2.883, 11.893], [5.562, 2.706, 5.714], [7.393, 3.885, 10.73], [8.28, 10.356, 7.444], [5.592, 0.103, 12.116], [6.818, 10.139, 8.127], [4.544, 0.043, 5.324], [4.074, 1.556, 14.64], [1.451, 1.982, 8.791], [4.311, 8.775, 9.824], [7.606, 9.016, 11.974], [5.759, 1.071, 5.878], [3.595, 9.379, 7.475], [3.24, 7.038, 11.221], [7.177, 3.396, 13.283], [9.48, 6.137, 7.098], [10.205, 9.344, 15.473], [8.721, 3.647, 7.448], [3.735, 7.748, 5.466], [9.799, 9.677, 9.951], [0.486, 8.895, 5.841], [7.846, 1.255, 11.492], [4.465, 5.841, 15.167], [1.92, 6.02, 6.646], [4.563, 8.34, 8.279], [8.593, 3.943, 18.64], [1.916, 9.595, 5.396], [4.463, 2.584, 10.446], [0.292, 7.362, 5.272], [2.876, 8.551, 10.648], [8.901, 4.019, 17.073], [8.717, 0.44, 5.973], [3.476, 9.358, 5.847], [0.119, 4.393, 5.689], [10.071, 3.192, 6.683], [10.0, 0.193, 14.516], [9.642, 1.796, 5.971], [0.574, 0.648, 8.471], [2.676, 9.674, 11.753], [7.574, 7.539, 14.248], [7.153, 0.101, 19.888], [8.234, 5.179, 7.585], [5.556, 7.366, 12.622], [5.866, 0.78, 7.474], [6.867, 5.4, 21.981], [1.333, 6.543, 15.157], [5.118, 6.514, 21.69], [7.162, 1.268, 16.165], [6.866, 4.027, 23.453], [4.872, 2.004, 19.578], [1.62, 2.736, 23.081], [9.609, 8.184, 19.033], [3.369, 4.028, 23.452], [6.909, 6.095, 19.784], [8.619, 7.987, 23.077], [1.605, 2.847, 15.996], [1.621, 9.242, 21.494], [8.657, 1.106, 14.844], [8.587, 2.063, 19.604], [1.923, 1.294, 17.269], [3.367, 5.4, 21.978], [3.368, 9.277, 23.453], [10.368, 0.154, 21.977], [10.368, 4.03, 23.454], [3.368, 1.586, 23.507], [6.868, 6.836, 23.506], [1.251, 8.011, 19.499], [1.62, 3.991, 21.497], [1.742, 4.555, 19.163], [3.062, 2.881, 19.35], [5.771, 8.587, 18.533], [3.422, 0.401, 19.896], [6.954, 9.835, 16.482], [8.616, 3.992, 21.498], [8.619, 2.736, 23.08], [6.703, 2.642, 19.711], [10.368, 1.588, 23.505], [3.367, 6.836, 23.503], [5.118, 1.265, 21.69], [10.368, 6.839, 23.505], [4.718, 6.241, 17.633], [8.376, 1.024, 17.846], [1.152, 5.786, 12.48], [8.617, 9.241, 21.493], [0.756, 1.151, 14.958], [3.437, 0.168, 15.005], [3.416, 8.137, 19.658], [1.73, 6.678, 18.17], [8.618, 6.516, 21.689], [3.43, 5.475, 19.926], [10.13, 3.229, 16.398], [4.012, 9.593, 18.37], [10.1, -0.153, 12.985], [10.26, 0.548, 19.9], [7.789, 9.494, 18.379], [6.868, 0.151, 21.98], [9.287, 5.608, 17.014], [5.672, 1.731, 14.927], [10.368, 9.28, 23.446], [1.619, 7.987, 23.077], [5.118, 9.238, 21.496], [1.62, 1.268, 21.69], [8.733, 6.293, 18.916], [1.54, 1.286, 19.238], [5.119, 3.989, 21.495], [6.869, 1.586, 23.506], [6.869, 9.278, 23.452], [5.119, 7.984, 23.079], [1.705, 9.577, 18.354], [8.618, 1.267, 21.689], [3.368, 0.151, 21.981], [2.962, 6.274, 16.483], [1.618, 6.516, 21.688], [4.976, 6.797, 19.47], [10.367, 5.402, 21.981], [5.119, 2.735, 23.079], [3.567, 2.906, 15.456], [9.22, 3.385, 14.294], [5.848, 7.706, 16.071], [5.639, 5.954, 10.418], [3.515, 8.452, 16.64], [10.116, 0.815, 11.199], [5.119, 4.053, 14.12], [9.478, 2.902, 12.205], [4.291, 4.999, 12.431], [10.516, 5.712, 19.844], [1.097, 3.917, 14.264], [3.853, 0.887, 11.477], [1.803, 9.946, 16.104], [7.852, 7.544, 17.32], [2.29, 4.139, 11.494], [2.177, 4.444, 17.144], [7.681, 3.466, 16.119], [9.625, 5.546, 14.274], [9.31, 7.279, 15.547], [0.444, 2.95, 19.153]]}, "notes_on_the_results": {"known_limit": "Where our DFT code holds a lanthanide's 4f shell in the core, it uses pslibrary's PAW files with an added f projector. That projector was set by agreement with VASP, so a repeat in VASP isn't wholly independent. "}, "run_times": ["melt and quench of 2 cells with the learned potential PET-MAD, 64 runs (164 atoms): 2,552 to 5,030 s each on 4 vCPUs (AMD EPYC, Intel Xeon).", "r²SCAN relaxation in our DFT code, 128 runs (164 atoms): 147 to 1,136 s each on 16 vCPUs (AMD EPYC, Intel Xeon).", "HSE06 single point in our DFT code, 4 runs (164 atoms): 464 to 1,301 s each on 16 vCPUs (AMD EPYC, Intel Xeon)."]}